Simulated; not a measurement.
{"material": "amorphous Al₈₀B₁₀Si₁₀ oxide", "family": "silicate glasses and oxynitrides", "design": {"base": "Al", "second": "Si", "second_percent": 10, "third": "B", "third_percent": 10, "fourth": null, "fourth_percent": 0, "nitrogen": 0}, "nominal_atomic_percent": {"Al": 31.37, "B": 3.92, "O": 60.78, "Si": 3.92}, "method": "One cell of this glass, which learned potentials quenched from the melt and DFT then relaxed. One cell's values scatter about the glass's. Springs kept the hot anions from pairing. So fast a quench leaves more disorder than a real glass has, and the composition may really crystallise or unmix. VASP then calculated the cells in r²SCAN+rVV10 at one k-point, without spin. A cell counts as relaxed if no force is over 0.15 eV/Å. A learned potential proposes how the ions follow a strain or a field, and directions in which it slides are pinned. That can leave one cell's modulus a fifth too high. The moduli are Voigt's averages, an upper bound. Neighbours are counted within 1.32 times the cation's usual distance to its three nearest anions, and their means are over the cations. The mean bond length averages each kind of bond's median. The formation energy is from the elements' crystals and molecules, whose runs had their own cutoff and k-meshes, with no correction. The electrons' responses are plain r²SCAN's. The spectrum is of independent electrons on a finer mesh, with the empty bands raised by HSE06's shift. Tauc's line is fitted where α is 30,000 to 200,000 per cm, and no gap is given where it ends well below the cells' lowest transitions. The index is at 633 nm, from ε∞ in a finite field, with that spectrum's dispersion.", "check_against_measurements": {"summary": "Against measurements on dense films and bulk glasses of oxides and oxynitrides, this method's mean error, and its root-mean-square error in a change, were: density 1% low and 5% (45 cases); Young's modulus 18% low and 21% (29 cases); index 1% high and 3% (34 cases); dielectric constant κ 3% low and 37% (76 cases); Tauc gap 13% low and 23% (31 cases, and 1 with no value). Over amorphous materials of all sorts, they were 1% high and 2% for 50 bond lengths, and 1% high and 13% for 53 coordination numbers. No formation energy or thermal conductivity was compared.", "properties": {"density": {"bar": "met", "least_change_taken_as_resolved": "12%"}, "Young's modulus": {"bar": "missed, with an error in a change of 21% (23% among films), against a bar of 11% and 64% for predicting no change", "least_change_taken_as_resolved": "26%"}, "refractive index": {"bar": "missed, with an error in a change of 4.1% among films, against a bar of 3.5% and 19% for predicting no change", "least_change_taken_as_resolved": "7%"}, "dielectric constant κ": {"bar": "missed, with an error in a change of 37% (45% among films), against a bar of 15% and 90% for predicting no change", "least_change_taken_as_resolved": "45%"}, "Tauc gap": {"bar": "missed, with an error in a change of 23%, against a bar of 9% and 39% for predicting no change", "least_change_taken_as_resolved": "26%"}, "mean bond length": {"bar": "missed, with an error in a change of 2.7% among films, against a bar of 2% and 22% for predicting no change", "least_change_taken_as_resolved": "4%"}, "mean coordination number": {"bar": "missed, with an error in a change of 13% (15% among films), against a bar of 10% and 69% for predicting no change", "least_change_taken_as_resolved": "17%"}}}, "atoms_in_the_cell": {"Al": 32, "B": 4, "O": 62, "Si": 4}, "density_g_per_cm3": 2.865, "youngs_modulus_gpa": 101.127, "mean_coordination": 4.125, "mean_bond_length_angstrom": 1.745, "formation_energy_ev_per_atom": -3.11, "static_dielectric_constant": 7.262, "refractive_index": 1.627, "tauc_gap_ev": 5.773, "bulk_modulus_gpa": 60.687, "shear_modulus_gpa": 41.369, "electronic_dielectric_constant": 2.609, "hse06_gap_between_levels_at_gamma_ev": 5.377, "failures": [], "structure_from_the_learned_potential": {"cubic_cell_side_angstrom": 10.548, "positions_angstrom": {"Al": [[3.194, 5.102, 4.895], [6.802, 0.388, 2.243], [2.912, 10.441, 7.413], [8.98, 6.231, 5.002], [3.461, 2.601, 9.305], [2.718, 9.994, 4.716], [8.536, 2.512, 0.975], [4.906, 2.856, 3.686], [5.572, 4.406, 8.259], [1.38, 5.877, 0.935], [7.647, 2.755, 3.839], [5.947, 9.444, 6.89], [1.911, 7.629, 3.247], [2.255, 4.881, 7.883], [0.8, 1.751, 10.514], [3.816, 0.405, 2.007], [7.648, 8.184, 1.373], [2.971, 7.273, 6.2], [5.521, 1.621, 6.636], [4.37, 6.455, 1.489], [1.421, 7.896, 8.755], [10.184, 9.325, 4.515], [2.803, 3.583, 1.81], [8.317, 5.492, 7.49], [9.585, 6.94, 2.53], [10.377, 3.878, 3.146], [5.431, 8.615, 3.673], [6.599, 5.698, 3.085], [2.931, 8.556, 0.375], [9.642, 10.396, 1.911], [2.754, 2.364, 6.167], [6.035, 6.666, 5.994]], "B": [[8.02, 0.234, 7.335], [6.328, 4.491, 0.46], [5.24, 0.57, 10.327], [10.163, 1.541, 7.989]], "O": [[9.908, 2.977, 10.463], [8.39, 2.589, 5.376], [2.871, 10.199, 0.829], [6.362, 3.98, 3.707], [10.272, 8.088, 8.562], [3.158, 7.764, 2.031], [8.172, 0.763, 1.224], [5.237, 6.953, 3.099], [9.6, 7.701, 4.202], [4.647, 0.094, 7.0], [5.514, 10.045, 9.528], [3.731, 2.099, 2.465], [8.846, 1.107, 7.878], [4.111, 9.948, 3.563], [2.349, 2.65, 0.134], [7.207, 6.197, 4.749], [3.755, 4.246, 8.589], [10.214, 9.347, 6.253], [3.093, 5.246, 1.049], [6.714, 9.202, 2.585], [5.406, 0.394, 1.171], [2.467, 9.301, 8.699], [0.358, 3.232, 4.674], [5.971, 2.891, 7.621], [2.449, 4.138, 6.222], [8.795, 4.768, 8.919], [0.448, 1.095, 8.924], [4.832, 1.746, 9.89], [5.735, 5.225, 1.502], [6.042, 4.95, 9.797], [4.543, 7.729, 10.54], [0.766, 6.851, 2.272], [3.661, 4.229, 3.512], [6.933, 0.464, 6.527], [4.332, 6.124, 5.918], [0.934, 4.468, 8.896], [9.327, 8.647, 1.584], [4.427, 2.329, 5.369], [5.862, 8.429, 5.419], [10.528, 2.517, 7.087], [3.007, 8.961, 6.104], [1.381, 9.195, 3.896], [1.798, 7.306, 10.349], [7.849, 6.625, 2.135], [0.339, 0.813, 1.289], [2.205, 0.751, 5.726], [2.905, 1.758, 7.852], [1.151, 4.078, 2.077], [8.718, 7.093, 6.732], [9.371, 4.817, 6.193], [8.951, 2.926, 2.64], [9.378, 10.525, 3.621], [6.38, 1.535, 3.48], [7.099, 8.104, 10.304], [2.259, 6.619, 4.672], [5.618, 8.071, 7.988], [2.123, 6.649, 7.598], [6.572, 5.549, 7.269], [7.095, 3.408, 0.738], [9.548, 5.36, 3.548], [8.019, 9.404, 7.626], [10.281, 5.566, 0.378]], "Si": [[10.111, 4.495, 9.76], [9.786, 3.227, 5.821], [9.384, 8.489, 7.319], [5.715, 8.405, 9.59]]}}, "structure_relaxed_by_dft": {"cubic_cell_side_angstrom": 10.523, "positions_angstrom": {"Al": [[3.185, 5.106, 4.883], [6.807, 0.37, 2.246], [2.913, 10.417, 7.394], [8.952, 6.212, 4.995], [3.462, 2.59, 9.278], [2.682, 9.991, 4.688], [8.515, 2.499, 0.967], [4.893, 2.855, 3.679], [5.561, 4.395, 8.239], [1.368, 5.855, 0.928], [7.634, 2.741, 3.838], [5.963, 9.432, 6.874], [1.902, 7.627, 3.23], [2.253, 4.882, 7.873], [0.823, 1.728, 10.516], [3.819, 0.409, 1.991], [7.633, 8.138, 1.36], [2.96, 7.273, 6.19], [5.503, 1.623, 6.609], [4.351, 6.451, 1.488], [1.405, 7.883, 8.735], [10.13, 9.31, 4.502], [2.808, 3.583, 1.804], [8.293, 5.47, 7.48], [9.564, 6.898, 2.526], [10.359, 3.852, 3.134], [5.413, 8.597, 3.667], [6.571, 5.683, 3.092], [2.923, 8.55, 0.343], [9.62, 10.356, 1.898], [2.724, 2.371, 6.149], [6.018, 6.669, 6.007]], "B": [[7.998, 0.259, 7.301], [6.314, 4.491, 0.463], [5.25, 0.561, 10.293], [10.154, 1.531, 7.99]], "O": [[9.904, 2.951, 10.452], [8.383, 2.594, 5.372], [2.882, 10.197, 0.792], [6.352, 3.966, 3.702], [10.232, 8.096, 8.555], [3.145, 7.768, 2.012], [8.159, 0.747, 1.195], [5.206, 6.935, 3.104], [9.572, 7.676, 4.197], [4.649, 0.093, 6.99], [5.54, 10.007, 9.497], [3.733, 2.1, 2.453], [8.833, 1.101, 7.879], [4.093, 9.928, 3.551], [2.359, 2.639, 0.14], [7.179, 6.183, 4.753], [3.751, 4.238, 8.568], [10.15, 9.35, 6.239], [3.086, 5.24, 1.041], [6.695, 9.158, 2.567], [5.412, 0.39, 1.168], [2.478, 9.27, 8.686], [0.379, 3.21, 4.663], [5.962, 2.884, 7.602], [2.438, 4.146, 6.212], [8.773, 4.716, 8.893], [0.461, 1.078, 8.929], [4.834, 1.735, 9.855], [5.71, 5.218, 1.506], [6.025, 4.949, 9.773], [4.532, 7.706, 10.504], [0.767, 6.816, 2.277], [3.654, 4.231, 3.501], [6.928, 0.495, 6.475], [4.317, 6.125, 5.912], [0.943, 4.464, 8.896], [9.31, 8.608, 1.579], [4.403, 2.329, 5.353], [5.859, 8.423, 5.4], [10.523, 2.507, 7.084], [2.978, 8.96, 6.08], [1.344, 9.189, 3.871], [1.778, 7.292, 10.327], [7.827, 6.59, 2.136], [0.368, 0.794, 1.327], [2.178, 0.768, 5.698], [2.898, 1.754, 7.829], [1.149, 4.062, 2.061], [8.687, 7.075, 6.729], [9.371, 4.814, 6.19], [8.934, 2.899, 2.635], [9.291, 10.489, 3.599], [6.368, 1.522, 3.477], [7.099, 8.044, 10.261], [2.257, 6.626, 4.657], [5.603, 8.033, 7.943], [2.104, 6.643, 7.58], [6.555, 5.532, 7.259], [7.089, 3.41, 0.74], [9.521, 5.326, 3.55], [7.957, 9.391, 7.597], [10.231, 5.551, 0.39]], "Si": [[10.086, 4.47, 9.748], [9.784, 3.225, 5.819], [9.334, 8.478, 7.31], [5.713, 8.362, 9.55]]}}, "run_times": ["melt and quench on the learned potential PET-MAD-S 1.6 (with VASP's single points, to correct its pressure), 6 runs (102 atoms): 4,654 to 7,588 s each on 4 vCPUs (AMD EPYC, Intel Xeon).", "r²SCAN+rVV10 relaxation in VASP, 6 runs (102 atoms): 161 to 585 s each on 16 vCPUs (AMD EPYC, Intel Xeon).", "r²SCAN response to a field in VASP, 4 runs (102 atoms): 647 to 966 s each on 16 vCPUs (AMD EPYC, Intel Xeon).", "r²SCAN+rVV10 force constants in VASP, 4 runs (102 atoms): 409 to 710 s each on 16 vCPUs (AMD EPYC, Intel Xeon).", "r²SCAN+rVV10 elastic constants in VASP, 6 runs (102 atoms): 521 to 1,031 s each on 16 vCPUs (AMD EPYC, Intel Xeon).", "HSE06 levels in VASP, 4 runs (102 atoms): 120 to 138 s each on 16 vCPUs (AMD EPYC, Intel Xeon).", "r²SCAN optical spectrum in VASP, 4 runs (102 atoms): 317 to 474 s each on 16 vCPUs (Intel Xeon)."]}